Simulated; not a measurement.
{"formula": "TlCl", "space_group": "Pm-3m", "property": "the optical frequencies, with the atoms that move in each", "method": {"name": "lattice dynamics at Γ, starting from the crystal as relaxed in RPBE", "program": "our DFT code", "run_in": "RPBE", "as_run": ["Our DFT code calculated the vibrations at Γ by perturbation theory in RPBE, for the relaxed crystal."], "by_quantity": ["highest phonon at Γ without LO–TO splitting: RPBE; negative for an imaginary frequency, so the structure is unstable in this method"], "in_general": "The harmonic frequencies at the zone centre of the primitive cell are calculated in the ground state's own method and magnetic order, for a metal or an insulator. They leave out the longitudinal shift, anharmonicity and the rest of the zone, so they can't show that a crystal is stable. Against 15 or more crystals' measurements, r²SCAN's and HSE06's highest frequency was typically 2 or 3% off, more if soft. Our DFT code gives the force constants, or VASP the forces on displaced atoms, from which our own scripts take them. The scripts impose the crystal's symmetry and the acoustic sum rule, and find the modes.", "caveats": ["An imaginary frequency means that in RPBE the crystal would distort along that vibration."]}, "notes": ["Our DFT code calculated the vibrations at Γ by perturbation theory in RPBE, for the relaxed crystal."], "caution": "Some of these results are doubtful; see the notes after them.", "structure": {"cell": {"a": 4.045}, "sites": [["Tl", "1a", 0, 0, 0], ["Cl", "1b", 0.5, 0.5, 0.5]], "relaxed_in": "RPBE", "starting_structure": "a measured one from the Crystallography Open Database"}, "values": {"lowest_optical_vibration_at_Γ_in_cm⁻¹": -43, "highest_vibration_at_Γ_without_the_longitudinal_shift_in_cm⁻¹": -43}, "notes_on_the_results": {"notes": ["Optical vibrations at Γ in cm⁻¹: 43i (×3). Its kinetic energy is 85% Cl and 15% Tl. In a polar crystal these are the transverse frequencies.", "An imaginary frequency means that in RPBE the crystal would distort along that vibration. Moving the atoms along the vibration at 43i cm⁻¹ would lower the space group to P4mm, R3m or Amm2, or further, depending on how its components are combined.", "With an imaginary vibration, no element's frequency in step with its copies is given, nor the root mean square of all."]}, "run_times": {"this_calculation": ["Our DFT code, RPBE DFPT Γ-point phonons with their ground state (2 atoms, 256 k-points): 2 s on 4 vCPUs (Intel Xeon)."]}}